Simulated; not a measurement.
{"fragment": "Rh(CH2CHCH2)(CO)2", "formula": "RhC5H5O2", "covered_by": "Al*, 16 in the cell, or 15.8 a nm²", "face": "RhAl(110)", "about": "Part of a network of reactions for the thermal atomic layer deposition of RhAl on itself. The slab was cut from the crystal at rev-vdW-DF2's lattice (a = 2.990 Å), and is 6.4 Å thick, with its lowest 50% of atoms held and Al and Rh outermost. In rev-vdW-DF2 it had the lowest surface energy of 8 endings of 5 low-index faces that aren't polar, each in its smallest cell, at chemical potentials midway between those of the film's equilibria with its two neighbouring solids. In rev-vdW-DF2's tests of this slab with Cl, CO and an adatom, a finer k-mesh than the energies' moved an energy of adsorption by up to 0.04 eV (2.3%), a wider cell (where the site was the same) by 0.009 eV (0.5%), and more held layers by 0.06 eV (3.7%), where the percentages are of those energies' mean size.", "method": "Plane-wave PAW DFT in our DFT code. rev-vdW-DF2 made the structures and vibrations, from starts that learned potentials proposed, and r²SCAN+rVV10, optB88-vdW and RPBE are single points on those structures. optB88-vdW is close kin to rev-vdW-DF2, so their agreement shows little. RPBE has no dispersion, so it binds large fragments too weakly, to the slab and to each other. A star marks what is adsorbed. Energies are electronic, with no zero-point energy unless they say so. PET-MAD ran with D3 dispersion. The slab is Al32Rh32, with its lowest 32 atoms held, in a cell of 1.01 nm² by 27.5 Å, with a dipole correction. Its k-mesh is 2×2 shifted for structures and 3×3 for energies, which are extrapolated from a Gaussian smearing of 0.2 eV. Each energy had a search for lower electronic states. rev-vdW-DF2's also tested for a magnet, and the other methods have spin only where it found one. In a bond or a structure the slab's atoms are marked (s) and the layer's (l), and z is from the slab's highest atom under the layer alone. Atoms count as bonded within 1.22 times the sum of their covalent radii plus 0.1 Å, and hollows of different stacking aren't told apart. Wavenumbers are with the slab held still, so by the reduced mass the stretch of a bond to one of its atoms is too low, by up to about half where that atom is much the lighter. The layer is held still too, so the stretch of a heavy atom's bond to one of its light atoms can be several times too low. The layer serves as the surface. Its atoms stay near their places in the lowest arrangement found in which all touch the slab, and none of the slab's moves by over about 1.8 Å. Each energy is taken against that layer alone. Whatever the equation names is added to the whole layer. Whether such a layer would form, or last at a process's temperature, isn't tested here.", "the_layer_alone_in_rev-vdW-DF2": {"copies_by_their_bonds": {"Al to 1 Al and 1 Rh": 4, "Al to 1 Al and 2 Rh": 4, "Al to 2 Al and 1 Rh": 4, "Al to 2 Al": 2, "Al to 2 Al and 2 Rh": 2}, "contacts_of_bonding_length_between_copies": {"Al–Al": 48}}, "known_errors": ["Against 9 binding energies of H, O and small molecules on Ru, Rh and Ir, derived from measurements, the mean absolute error was 0.33 eV (29% of the mean size) in rev-vdW-DF2, 0.49 (43%) in r²SCAN+rVV10, 0.33 (29%) in optB88-vdW and 0.29 (25%) in RPBE. In rev-vdW-DF2, all of them were too strong. RPBE's error is mostly that of NH₃ and two alkanes, which it binds too weakly or not at all. In rev-vdW-DF2, 7 differences between them of over 0.2 eV (0.61 on average) were 25% off, and 100% had the right sign. So rev-vdW-DF2 missed our pass mark (0.2 eV and 25%, with differences under 50% off and 85% right in sign). Trends between faces are barely tested. No measured case had a halogen, a precursor or a large ligand, or was on Mo or a compound.", "In all 26 whole reactions that were checked against tabulated enthalpies (of metal halides, carbonyls and RuO₄), all four methods put the way from the gaseous precursor to the film too far uphill, by a mean 1.6 to 1.9 eV a molecule (47% to 57% of the mean size). Their spread doesn't show this error, and how it's shared among the steps is unknown.", "That check is of clean faces. Among spectators only two values were checked, water's binding among O on Ru and CO's barrier to burning among O on Rh (with 0.44 of a layer, against the measured 0.5), and the mean absolute error was 0.18 eV (20% of the mean size) in rev-vdW-DF2, 0.33 (37%) in r²SCAN+rVV10, 0.18 (21%) in optB88-vdW and 0.27 (30%) in RPBE. These are too few for a pass.", "A lower arrangement may exist. A fragment that is no step's reactant has seldom had such a start.", "Of 161 random states and tops on covered faces, a search twice as long from another seed found one lower by over 0.1 eV for 29 (18%), by 1.12 eV at most, and only a higher one for 25. It found one for 1 of the 2 that had none.", "In 14 random cases with no spin in the narrower cells, VASP's r²SCAN+rVV10 gave the saddles' heights over their two ends within 0.008 eV of this program's on average (1.0% of their mean size), and 0.04 eV at worst."], "search": "The learned potential PET-MAD relaxed 112 starts, and then 96 changes to the lowest. The starts brought the free molecule down onto the layer, and as that could bond its centre to the surface, 72 more were docked. Another learned potential relaxed the lowest again, with more starts. DFT relaxed 5 of the proposed structures.", "reaction": "Rh(CH2CHCH2)(CO)2(g) → Rh(CH2CHCH2)(CO)2*", "its_energy_eV": {"covered": {"rev-vdW-DF2": -2.02, "r²SCAN+rVV10": -1.91, "optB88-vdW": -2.27, "RPBE": -0.48, "range": "1.79 eV, 107% of their mean size (0.36 eV without RPBE)", "signs": "agree"}, "clean": {"rev-vdW-DF2": -2.96, "r²SCAN+rVV10": -3.33, "optB88-vdW": -2.89, "RPBE": -1.47}}, "rise_from_the_clean_face_eV": {"rev-vdW-DF2": 0.93, "r²SCAN+rVV10": 1.42, "optB88-vdW": 0.62, "RPBE": 0.99, "range": "0.80 eV, 81% of their mean size (0.80 eV without RPBE)", "signs": "agree"}, "in_rev-vdW-DF2": {"bonded": "Rh to 4 Al; C to 1 Al; C to 3 Al; O to 1 Al", "bonded_on_the_clean_face": "Rh to 1 Al and 2 Rh; C to 1 Rh (×2)", "bonds_to_the_slab_Å": {"Rh1–Al(l)": [2.49, 2.51, 2.63, 2.8], "C7–Al(l)": [2.05], "C12–Al(l)": [2.02, 2.05, 2.35], "O13–Al(l)": [1.81]}, "own_bonds_Å": {"Rh1–C2": 2.4, "C2–C5": 1.38, "C5–C7": 1.46, "Rh1–C10": 1.9, "C10–O11": 1.16, "Rh1–C12": 2.13, "C12–O13": 1.39}, "bader_charge_e": -3.98, "bader_charges_e": {"Rh1": -0.97, "C2": -0.11, "C5": -0.04, "C7": -0.56, "C10": 0.85, "O11": -1.13, "C12": -0.95, "O13": -1.26}, "work_function_eV": {"the_layer_alone": 4.21, "with_it": 4.25}, "structure_Å": "Rh1 0.00 0.00 4.13; C2 0.20 -0.90 6.34; H3 -0.38 -1.82 6.29; H4 -0.23 -0.08 6.91; C5 1.56 -0.90 6.08; H6 2.12 0.01 6.31; C7 2.35 -1.98 5.50; H8 1.91 -2.98 5.63; H9 3.41 -1.97 5.79; C10 0.59 1.66 4.85; O11 0.90 2.60 5.45; C12 -0.82 -1.92 3.71; O13 -1.89 -2.22 4.54; Al(l) -1.78 1.49 3.17; Al(l) -1.12 -0.94 1.94; Al(l) 2.20 -1.61 3.49; Al(l) 1.14 0.62 2.01; Al(l) 0.01 -3.41 2.62; Al(l) -3.00 -2.59 3.16"}, "notes": ["Rh(CH2CHCH2)(CO)2* is bound differently on the clean face (Rh to 1 Al and 2 Rh; C to 1 Rh (×2)), so the two faces' values are of unlike states."], "doubts": ["Some of these results are doubtful; see the notes after them."], "notes_on_the_results": {"doubts": ["Rh(CH2CHCH2)(CO)2* moves distant atoms of the slab or the layer by up to 0.9 Å, so its energy may include a change of the face itself."]}, "run_times": ["a search for a fragment's layers with the learned potential PET-MAD (84 atoms): 952 s on 16 vCPUs (AMD EPYC).", "anneals by molecular dynamics, and relaxations with a learned potential, and not DFT (80 atoms): 127 s on one shared H100.", "relaxations with a learned potential, and not DFT, 2 runs (80 to 93 atoms): 1 to 31 s each on one shared H100.", "rev-vdW-DF2 relaxation of a slab in our DFT code, 8 runs (80 to 93 atoms): 39 to 420 s each on 16 vCPUs (AMD EPYC, Intel Xeon).", "rev-vdW-DF2 single point on a slab in our DFT code, with a search for lower electronic states, 4 runs (80 to 93 atoms): 32 to 377 s each on 16 vCPUs (AMD EPYC, Intel Xeon).", "a search for a fragment's poses with the learned potential PET-MAD (93 atoms): 1,551 s on 16 vCPUs (AMD EPYC).", "r²SCAN+rVV10 single point on a slab in our DFT code, with a search for lower electronic states, 2 runs (80 to 93 atoms): 207 to 458 s each on 16 vCPUs (AMD EPYC, Intel Xeon).", "optB88-vdW single point on a slab in our DFT code, with a search for lower electronic states, 2 runs (80 to 93 atoms): 44 to 67 s each on 16 vCPUs (AMD EPYC, Intel Xeon).", "RPBE single point on a slab in our DFT code, with a search for lower electronic states, 2 runs (80 to 93 atoms): 55 to 56 s each on 16 vCPUs (Intel Xeon).", "rev-vdW-DF2 force constants of an adsorbate by finite differences in our DFT code, 3 runs (93 atoms): 282 to 483 s each on 16 vCPUs (AMD EPYC, Intel Xeon)."]}